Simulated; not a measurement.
{"series": "A free film of a compound in the phase tetragonal (P4₂/nmc) with (101) faces, 6 layers of cations thick, at its crystal's own lattice, with 2 × (H2O taken up) on each face of the cell, doped with 1 × (1 La for the host's cation and 1 interstitial H) in the cell", "what_changes": "the compound", "about": "These values are gathered from the members' own records, and the series may have further members that aren't given here. A pair of members is compared in the methods that have both. The methods disagree on it if two put it in opposite orders, each by more than any stated margin, and it's otherwise too close to tell if one is within that margin. Signs are counted likewise. A percentage is null where the mean size is within the margin. Agreement between methods doesn't show that they're right.", "quantities": [{"quantity": "the segregation energy from the middle to the top layer, in eV for each atom of the first-named dopant", "methods_and_checks": ["Single points, in VASP unless another code is named, on r²SCAN+rVV10 structures that the learned potential PET-MAD searched, at 0 K with static nuclei. One-shot HSE06 is HSE06's energy and levels on r²SCAN+rVV10's orbitals, without self-consistency. Each member is in the lowest form that was found to keep its phase and its dopants' depth, and their sites in those needn't be alike. r²SCAN+rVV10's segregation energies, against 4 estimated from annealed surfaces (Y in ZrO2 and Al2O3, Ca in MgO and Mg in Al2O3): 143% off on average (our mark is 50%), and 3 are too large in size; 4 of 4 have the right sign. This missed our marks. Their trends across dopants, and the solution energies, are unchecked. A search with twice the effort, from another seed, found a lower form, by over 0.05 eV a cell, in 3 of 35 of the dopants' depths that keep their phase. The largest gain was 1.05 eV a cell, or 70% of their mean solution energy."], "members": [{"member": "HfO2", "note": "The film leaves its phase with the dopants in the top layer, so no value here counts from that. The undoped film may have such a lower form too, whether or not its own record has found one, so this doesn't show that the dopants cause it."}, {"member": "ZrO2", "note": "Its record lists doubts.", "r²SCAN+rVV10": -1.773, "r²SCAN": -1.596, "PBEsol": -1.769, "LDA": -2.22, "one-shot HSE06": -1.674}, {"member": "Hf0.5Zr0.5O2", "r²SCAN+rVV10": -1.803, "r²SCAN": -1.551, "PBEsol": -1.613, "LDA": -2.045, "one-shot HSE06": -1.469}], "agreement": {"margin": 0.03, "all methods": {"on_each_member's_sign": {"agree": 2, "disagree": 0}, "on_each_pair's_order": {"agree": 0, "disagree": 0, "too_close_to_tell": 1}}, "r²SCAN against r²SCAN+rVV10": {"on_each_member's_sign": {"agree": 2, "disagree": 0}, "on_each_pair's_order": {"agree": 0, "disagree": 0, "too_close_to_tell": 1}, "mean_difference": 0.214, "mean_absolute_difference_as_percent_of_the_mean_size": 12.0, "mean_absolute_difference_in_changes_between_members_as_percent_of_their_mean_size": 250.0}, "PBEsol against r²SCAN+rVV10": {"on_each_member's_sign": {"agree": 2, "disagree": 0}, "on_each_pair's_order": {"agree": 0, "disagree": 0, "too_close_to_tell": 1}, "mean_difference": 0.097, "mean_absolute_difference_as_percent_of_the_mean_size": 5.4, "mean_absolute_difference_in_changes_between_members_as_percent_of_their_mean_size": 620.0}, "LDA against r²SCAN+rVV10": {"on_each_member's_sign": {"agree": 2, "disagree": 0}, "on_each_pair's_order": {"agree": 0, "disagree": 0, "too_close_to_tell": 1}, "mean_difference": -0.345, "mean_absolute_difference_as_percent_of_the_mean_size": 19.3, "mean_absolute_difference_in_changes_between_members_as_percent_of_their_mean_size": 683.3}, "one-shot HSE06 against r²SCAN+rVV10": {"on_each_member's_sign": {"agree": 2, "disagree": 0}, "on_each_pair's_order": {"agree": 0, "disagree": 0, "too_close_to_tell": 1}, "mean_difference": 0.216, "mean_absolute_difference_as_percent_of_the_mean_size": 12.1, "mean_absolute_difference_in_changes_between_members_as_percent_of_their_mean_size": 783.3}}}, {"quantity": "the segregation energy from the middle to the second layer, in eV for each atom of the first-named dopant", "methods_and_checks": ["Single points, in VASP unless another code is named, on r²SCAN+rVV10 structures that the learned potential PET-MAD searched, at 0 K with static nuclei. One-shot HSE06 is HSE06's energy and levels on r²SCAN+rVV10's orbitals, without self-consistency. Each member is in the lowest form that was found to keep its phase and its dopants' depth, and their sites in those needn't be alike. r²SCAN+rVV10's segregation energies, against 4 estimated from annealed surfaces (Y in ZrO2 and Al2O3, Ca in MgO and Mg in Al2O3): 143% off on average (our mark is 50%), and 3 are too large in size; 4 of 4 have the right sign. This missed our marks. Their trends across dopants, and the solution energies, are unchecked. A search with twice the effort, from another seed, found a lower form, by over 0.05 eV a cell, in 3 of 35 of the dopants' depths that keep their phase. The largest gain was 1.05 eV a cell, or 70% of their mean solution energy."], "members": [{"member": "HfO2", "note": "The film leaves its phase with the dopants in the top layer, so no value here counts from that. The undoped film may have such a lower form too, whether or not its own record has found one, so this doesn't show that the dopants cause it.", "r²SCAN+rVV10": -0.191, "r²SCAN": -0.303, "PBEsol": -0.031, "LDA": 0.333, "one-shot HSE06": -0.323}, {"member": "ZrO2", "note": "Its record lists doubts.", "r²SCAN+rVV10": -0.459, "r²SCAN": -0.417, "PBEsol": -0.6, "LDA": -0.782, "one-shot HSE06": -0.496}, {"member": "Hf0.5Zr0.5O2", "r²SCAN+rVV10": -0.602, "r²SCAN": -0.498, "PBEsol": -0.581, "LDA": -0.758, "one-shot HSE06": -0.432}], "agreement": {"margin": 0.03, "all methods": {"on_each_member's_sign": {"agree": 2, "disagree": 1}, "on_each_pair's_order": {"agree": 2, "disagree": 1}}, "r²SCAN against r²SCAN+rVV10": {"on_each_member's_sign": {"agree": 3, "disagree": 0}, "on_each_pair's_order": {"agree": 3, "disagree": 0}, "mean_difference": 0.0113, "mean_absolute_difference_as_percent_of_the_mean_size": 20.6, "mean_absolute_difference_in_changes_between_members_as_percent_of_their_mean_size": 52.6}, "PBEsol against r²SCAN+rVV10": {"on_each_member's_sign": {"agree": 3, "disagree": 0}, "on_each_pair's_order": {"agree": 2, "disagree": 0, "too_close_to_tell": 1}, "mean_difference": 0.0133, "mean_absolute_difference_as_percent_of_the_mean_size": 25.7, "mean_absolute_difference_in_changes_between_members_as_percent_of_their_mean_size": 73.2}, "LDA against r²SCAN+rVV10": {"on_each_member's_sign": {"agree": 2, "disagree": 1}, "on_each_pair's_order": {"agree": 2, "disagree": 0, "too_close_to_tell": 1}, "mean_difference": 0.015, "mean_absolute_difference_as_percent_of_the_mean_size": 80.1, "mean_absolute_difference_in_changes_between_members_as_percent_of_their_mean_size": 206.1}, "one-shot HSE06 against r²SCAN+rVV10": {"on_each_member's_sign": {"agree": 3, "disagree": 0}, "on_each_pair's_order": {"agree": 2, "disagree": 1}, "mean_difference": 0.000333, "mean_absolute_difference_as_percent_of_the_mean_size": 27.1, "mean_absolute_difference_in_changes_between_members_as_percent_of_their_mean_size": 73.5}}}, {"quantity": "the segregation energy from the second to the top layer, in eV for each atom of the first-named dopant", "methods_and_checks": ["Single points, in VASP unless another code is named, on r²SCAN+rVV10 structures that the learned potential PET-MAD searched, at 0 K with static nuclei. One-shot HSE06 is HSE06's energy and levels on r²SCAN+rVV10's orbitals, without self-consistency. Each member is in the lowest form that was found to keep its phase and its dopants' depth, and their sites in those needn't be alike. r²SCAN+rVV10's segregation energies, against 4 estimated from annealed surfaces (Y in ZrO2 and Al2O3, Ca in MgO and Mg in Al2O3): 143% off on average (our mark is 50%), and 3 are too large in size; 4 of 4 have the right sign. This missed our marks. Their trends across dopants, and the solution energies, are unchecked. A search with twice the effort, from another seed, found a lower form, by over 0.05 eV a cell, in 3 of 35 of the dopants' depths that keep their phase. The largest gain was 1.05 eV a cell, or 70% of their mean solution energy."], "members": [{"member": "HfO2", "note": "The film leaves its phase with the dopants in the top layer, so no value here counts from that. The undoped film may have such a lower form too, whether or not its own record has found one, so this doesn't show that the dopants cause it."}, {"member": "ZrO2", "note": "Its record lists doubts.", "r²SCAN+rVV10": -1.314, "r²SCAN": -1.179, "PBEsol": -1.169, "LDA": -1.438, "one-shot HSE06": -1.177}, {"member": "Hf0.5Zr0.5O2", "r²SCAN+rVV10": -1.201, "r²SCAN": -1.053, "PBEsol": -1.032, "LDA": -1.287, "one-shot HSE06": -1.038}], "agreement": {"margin": 0.03, "all methods": {"on_each_member's_sign": {"agree": 2, "disagree": 0}, "on_each_pair's_order": {"agree": 1, "disagree": 0}}, "r²SCAN against r²SCAN+rVV10": {"on_each_member's_sign": {"agree": 2, "disagree": 0}, "on_each_pair's_order": {"agree": 1, "disagree": 0}, "mean_difference": 0.142, "mean_absolute_difference_as_percent_of_the_mean_size": 11.3, "mean_absolute_difference_in_changes_between_members_as_percent_of_their_mean_size": 11.5}, "PBEsol against r²SCAN+rVV10": {"on_each_member's_sign": {"agree": 2, "disagree": 0}, "on_each_pair's_order": {"agree": 1, "disagree": 0}, "mean_difference": 0.157, "mean_absolute_difference_as_percent_of_the_mean_size": 12.5, "mean_absolute_difference_in_changes_between_members_as_percent_of_their_mean_size": 21.2}, "LDA against r²SCAN+rVV10": {"on_each_member's_sign": {"agree": 2, "disagree": 0}, "on_each_pair's_order": {"agree": 1, "disagree": 0}, "mean_difference": -0.105, "mean_absolute_difference_as_percent_of_the_mean_size": 8.3, "mean_absolute_difference_in_changes_between_members_as_percent_of_their_mean_size": 33.6}, "one-shot HSE06 against r²SCAN+rVV10": {"on_each_member's_sign": {"agree": 2, "disagree": 0}, "on_each_pair's_order": {"agree": 1, "disagree": 0}, "mean_difference": 0.15, "mean_absolute_difference_as_percent_of_the_mean_size": 11.9, "mean_absolute_difference_in_changes_between_members_as_percent_of_their_mean_size": 23.0}}}, {"quantity": "the solution energy in the middle, against the dopants' and the host's own compounds and free H2O at 0 K, in eV for each atom of the first-named dopant", "methods_and_checks": ["Single points, in VASP unless another code is named, on r²SCAN+rVV10 structures that the learned potential PET-MAD searched, at 0 K with static nuclei. One-shot HSE06 is HSE06's energy and levels on r²SCAN+rVV10's orbitals, without self-consistency. Each member is in the lowest form that was found to keep its phase and its dopants' depth, and their sites in those needn't be alike. r²SCAN+rVV10's segregation energies, against 4 estimated from annealed surfaces (Y in ZrO2 and Al2O3, Ca in MgO and Mg in Al2O3): 143% off on average (our mark is 50%), and 3 are too large in size; 4 of 4 have the right sign. This missed our marks. Their trends across dopants, and the solution energies, are unchecked. A search with twice the effort, from another seed, found a lower form, by over 0.05 eV a cell, in 3 of 35 of the dopants' depths that keep their phase. The largest gain was 1.05 eV a cell, or 70% of their mean solution energy."], "members": [{"member": "HfO2", "note": "The film leaves its phase with the dopants in the top layer, so no value here counts from that. The undoped film may have such a lower form too, whether or not its own record has found one, so this doesn't show that the dopants cause it.", "r²SCAN+rVV10": 0.001, "r²SCAN": -0.052, "PBEsol": -0.03, "LDA": -0.038, "one-shot HSE06": -0.016}, {"member": "ZrO2", "note": "Its record lists doubts.", "r²SCAN+rVV10": 0.137, "r²SCAN": 0.082, "PBEsol": 0.078, "LDA": 0.109, "one-shot HSE06": 0.106}, {"member": "Hf0.5Zr0.5O2", "r²SCAN+rVV10": 0.057, "r²SCAN": -0.105, "PBEsol": 0.063, "LDA": 0.297, "one-shot HSE06": -0.108}], "agreement": {"margin": 0.03, "all methods": {"on_each_member's_sign": {"agree": 1, "disagree": 1, "too_close_to_tell": 1}, "on_each_pair's_order": {"agree": 1, "disagree": 2}}, "r²SCAN against r²SCAN+rVV10": {"on_each_member's_sign": {"agree": 1, "disagree": 1, "too_close_to_tell": 1}, "on_each_pair's_order": {"agree": 2, "disagree": 1}, "mean_difference": -0.09, "mean_absolute_difference_as_percent_of_the_mean_size": 138.5, "mean_absolute_difference_in_changes_between_members_as_percent_of_their_mean_size": 80.1}, "PBEsol against r²SCAN+rVV10": {"on_each_member's_sign": {"agree": 2, "disagree": 0, "too_close_to_tell": 1}, "on_each_pair's_order": {"agree": 2, "disagree": 0, "too_close_to_tell": 1}, "mean_difference": -0.028, "mean_absolute_difference_as_percent_of_the_mean_size": 49.2, "mean_absolute_difference_in_changes_between_members_as_percent_of_their_mean_size": 47.8}, "LDA against r²SCAN+rVV10": {"on_each_member's_sign": {"agree": 2, "disagree": 0, "too_close_to_tell": 1}, "on_each_pair's_order": {"agree": 2, "disagree": 1}, "mean_difference": 0.0577, "mean_absolute_difference_as_percent_of_the_mean_size": 157.4, "mean_absolute_difference_in_changes_between_members_as_percent_of_their_mean_size": 205.1}, "one-shot HSE06 against r²SCAN+rVV10": {"on_each_member's_sign": {"agree": 1, "disagree": 1, "too_close_to_tell": 1}, "on_each_pair's_order": {"agree": 2, "disagree": 1}, "mean_difference": -0.071, "mean_absolute_difference_as_percent_of_the_mean_size": 109.2, "mean_absolute_difference_in_changes_between_members_as_percent_of_their_mean_size": 108.8}}}, {"quantity": "the solution energy in the top layer, against the dopants' and the host's own compounds and free H2O at 0 K, in eV for each atom of the first-named dopant", "methods_and_checks": ["Single points, in VASP unless another code is named, on r²SCAN+rVV10 structures that the learned potential PET-MAD searched, at 0 K with static nuclei. One-shot HSE06 is HSE06's energy and levels on r²SCAN+rVV10's orbitals, without self-consistency. Each member is in the lowest form that was found to keep its phase and its dopants' depth, and their sites in those needn't be alike. r²SCAN+rVV10's segregation energies, against 4 estimated from annealed surfaces (Y in ZrO2 and Al2O3, Ca in MgO and Mg in Al2O3): 143% off on average (our mark is 50%), and 3 are too large in size; 4 of 4 have the right sign. This missed our marks. Their trends across dopants, and the solution energies, are unchecked. A search with twice the effort, from another seed, found a lower form, by over 0.05 eV a cell, in 3 of 35 of the dopants' depths that keep their phase. The largest gain was 1.05 eV a cell, or 70% of their mean solution energy."], "members": [{"member": "HfO2", "note": "The film leaves its phase with the dopants in the top layer, so no value here counts from that. The undoped film may have such a lower form too, whether or not its own record has found one, so this doesn't show that the dopants cause it."}, {"member": "ZrO2", "note": "Its record lists doubts.", "r²SCAN+rVV10": -1.636, "r²SCAN": -1.514, "PBEsol": -1.691, "LDA": -2.111, "one-shot HSE06": -1.568}, {"member": "Hf0.5Zr0.5O2", "r²SCAN+rVV10": -1.746, "r²SCAN": -1.656, "PBEsol": -1.55, "LDA": -1.747, "one-shot HSE06": -1.577}], "agreement": {"margin": 0.03, "all methods": {"on_each_member's_sign": {"agree": 2, "disagree": 0}, "on_each_pair's_order": {"agree": 0, "disagree": 1}}, "r²SCAN against r²SCAN+rVV10": {"on_each_member's_sign": {"agree": 2, "disagree": 0}, "on_each_pair's_order": {"agree": 1, "disagree": 0}, "mean_difference": 0.106, "mean_absolute_difference_as_percent_of_the_mean_size": 6.3, "mean_absolute_difference_in_changes_between_members_as_percent_of_their_mean_size": 29.1}, "PBEsol against r²SCAN+rVV10": {"on_each_member's_sign": {"agree": 2, "disagree": 0}, "on_each_pair's_order": {"agree": 0, "disagree": 1}, "mean_difference": 0.0705, "mean_absolute_difference_as_percent_of_the_mean_size": 7.4, "mean_absolute_difference_in_changes_between_members_as_percent_of_their_mean_size": 228.2}, "LDA against r²SCAN+rVV10": {"on_each_member's_sign": {"agree": 2, "disagree": 0}, "on_each_pair's_order": {"agree": 0, "disagree": 1}, "mean_difference": -0.238, "mean_absolute_difference_as_percent_of_the_mean_size": 14.1, "mean_absolute_difference_in_changes_between_members_as_percent_of_their_mean_size": 430.9}, "one-shot HSE06 against r²SCAN+rVV10": {"on_each_member's_sign": {"agree": 2, "disagree": 0}, "on_each_pair's_order": {"agree": 0, "disagree": 0, "too_close_to_tell": 1}, "mean_difference": 0.118, "mean_absolute_difference_as_percent_of_the_mean_size": 7.0, "mean_absolute_difference_in_changes_between_members_as_percent_of_their_mean_size": 91.8}}}, {"quantity": "the change in the top's vacuum level over the bottom's, with the dopants in the top layer, in eV", "methods_and_checks": ["Single points, in VASP unless another code is named, on r²SCAN+rVV10 structures that the learned potential PET-MAD searched, at 0 K with static nuclei. One-shot HSE06 is HSE06's energy and levels on r²SCAN+rVV10's orbitals, without self-consistency. Each member is in the lowest form that was found to keep its phase and its dopants' depth, and their sites in those needn't be alike. It hasn't been checked against measurements. A search with twice the effort, from another seed, found a lower form, by over 0.05 eV a cell, in 3 of 35 of the dopants' depths that keep their phase. The largest gain was 1.05 eV a cell, or 70% of their mean solution energy. With hydrogen on the faces, the levels depend on which of several nearly tied arrangements is lowest. In 33 of our first 94 watered films with several forms, those within 0.1 eV of each other differed by over 0.5 eV in the vacuum's step, and by up to 1.9 eV, or 30% of an ionisation energy. A doped film often has several nearly tied forms, and which is lowest can change the vacuum's step by 1 eV, or as much as its whole size."], "members": [{"member": "HfO2", "note": "The film leaves its phase with the dopants in the top layer, so no value here counts from that. The undoped film may have such a lower form too, whether or not its own record has found one, so this doesn't show that the dopants cause it."}, {"member": "ZrO2", "note": "Its record lists doubts.", "r²SCAN+rVV10": -0.52, "r²SCAN": -0.52, "PBEsol": -0.47, "LDA": -0.45}, {"member": "Hf0.5Zr0.5O2", "r²SCAN+rVV10": -0.91, "r²SCAN": -0.91, "PBEsol": -0.82, "LDA": -0.81}], "agreement": {"margin": 0.05, "all methods": {"on_each_member's_sign": {"agree": 2, "disagree": 0}, "on_each_pair's_order": {"agree": 1, "disagree": 0}}, "r²SCAN against r²SCAN+rVV10": {"on_each_member's_sign": {"agree": 2, "disagree": 0}, "on_each_pair's_order": {"agree": 1, "disagree": 0}, "mean_difference": 0.0, "mean_absolute_difference_as_percent_of_the_mean_size": 0.0, "mean_absolute_difference_in_changes_between_members_as_percent_of_their_mean_size": 0.0}, "PBEsol against r²SCAN+rVV10": {"on_each_member's_sign": {"agree": 2, "disagree": 0}, "on_each_pair's_order": {"agree": 1, "disagree": 0}, "mean_difference": 0.07, "mean_absolute_difference_as_percent_of_the_mean_size": 9.8, "mean_absolute_difference_in_changes_between_members_as_percent_of_their_mean_size": 10.3}, "LDA against r²SCAN+rVV10": {"on_each_member's_sign": {"agree": 2, "disagree": 0}, "on_each_pair's_order": {"agree": 1, "disagree": 0}, "mean_difference": 0.085, "mean_absolute_difference_as_percent_of_the_mean_size": 11.9, "mean_absolute_difference_in_changes_between_members_as_percent_of_their_mean_size": 7.7}}}]}